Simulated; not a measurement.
{"formula": "C12H16CaCl2N4O4", "space_group": "C2/c", "property": "relaxed structure and formation energy", "method": {"name": "r²SCAN+rVV10", "program": "dft", "known_error": "On molecular and organic crystals with hydrogen in our tests, none with a Hubbard U, it put 14 formation energies 0.1 eV per atom below their measured enthalpies, and made volumes 5% too small, on average. Its competing phases and elements may have used any of our builds. Put on one zero, their energies agreed within 0.13 meV per atom in nine of ten, but about one magnetic run in fifty ended in another state."}, "notes": ["The hull is built from a list of measured and predicted phases of these elements, in the same method. Most of those were relaxed by a learned potential and then loosely by DFT, which in a few left the potential's cell as it was.", "The formation energy leaves out zero-point energy, which matters with so much hydrogen, and in our tests those of compounds rich in N–H bonds lay 0.06 to 0.19 eV per atom below their measured enthalpies.", "The cohesive energy is relative to free atoms, and not to free molecules.", "An organic compound can lie far above the hull and still keep, since its bonds change only over high barriers.", "The groups are judged by their atoms' distances, and leave out bonds to metals.", "A label such as C1 counts that element's sites, in the structure's order.", "The formation energy is relative to fcc Ca, graphite, O₂ molecules, N₂ molecules, H₂ molecules and Cl₂ molecules.", "Our list of phases has no other structure of this formula, so none was compared.", "In a crystal of molecules, the gap in r²SCAN+rVV10 was typically 35 to 45% narrower than by G₀W₀ in our tests."], "structure": {"cell": {"a": 21.438, "b": 6.715, "c": 12.701, "beta": 118.21}, "sites": [["Ca", "4e", 0, 0.0509, 0.25], ["C", "8f", 0.1425, 0.4299, 0.9427], ["C", "8f", 0.1567, 0.3954, 0.0598], ["C", "8f", 0.1707, 0.0638, 0.4919], ["C", "8f", 0.1974, 0.4865, 0.9206], ["C", "8f", 0.2265, 0.0272, 0.8685], ["C", "8f", 0.2351, 0.0082, 0.4827], ["O", "8f", 0.0259, 0.2965, 0.144], ["O", "8f", 0.1121, 0.0648, 0.4001], ["N", "8f", 0.1773, 0.1113, 0.5978], ["N", "8f", 0.2212, 0.4167, 0.1535], ["H", "8f", 0.0049, 0.2709, 0.0581], ["H", "8f", 0.0303, 0.4413, 0.151], ["H", "8f", 0.0895, 0.4083, 0.8704], ["H", "8f", 0.1151, 0.3474, 0.0796], ["H", "8f", 0.1327, 0.1503, 0.6022], ["H", "8f", 0.1743, 0.0098, 0.7926], ["H", "8f", 0.1873, 0.4893, 0.3293], ["H", "8f", 0.2242, 0.1102, 0.6757], ["Cl", "8f", 0.0383, 0.2367, 0.6342]], "relaxed_in": "r²SCAN+rVV10", "before_relaxation": {"source": "a measured one from the Crystallography Open Database", "space_group": "C2/c", "cell": {"a": 21.74, "b": 6.872, "c": 12.817, "beta": 117.78}, "sites": [["Ca", "4e", 0, 0.0417, 0.25], ["C", "8f", 0.1484, 0.433, 0.9481], ["C", "8f", 0.1616, 0.4067, 0.0635], ["C", "8f", 0.1676, 0.0599, 0.4882], ["C", "8f", 0.2028, 0.4837, 0.9267], ["C", "8f", 0.2243, 0.0198, 0.8667], ["C", "8f", 0.2314, 0.0085, 0.4791], ["O", "8f", 0.025, 0.2894, 0.1453], ["O", "8f", 0.1104, 0.0623, 0.3978], ["N", "8f", 0.1727, 0.1022, 0.5921], ["N", "8f", 0.2242, 0.4293, 0.1565], ["H", "8f", 0.0068, 0.274, 0.079], ["H", "8f", 0.0238, 0.417, 0.151], ["H", "8f", 0.1038, 0.4169, 0.8862], ["H", "8f", 0.1248, 0.3711, 0.0773], ["H", "8f", 0.1355, 0.122, 0.5974], ["H", "8f", 0.1804, 0.002, 0.8031], ["H", "8f", 0.1955, 0.499, 0.3498], ["H", "8f", 0.2094, 0.102, 0.6508], ["Cl", "8f", 0.037, 0.2398, 0.6352]]}}, "values": {"formation_energy_eV_per_atom": -0.537, "energy_above_hull_meV_per_atom": 157, "cohesive_energy_eV_per_atom": 4.78, "band_gap_eV": 3.91, "gap_is_direct": false, "least_direct_gap_eV": 3.92, "density_g_per_cm3": 1.61, "volume_Å3_per_atom": 10.33, "magnetic_order": "none", "covalent_groups_of_non_metals_per_formula_unit": {"C6H6N2O": 2, "H2O": 2}, "dimensions_of_bonding": 0, "is_polar": false, "nearest_neighbours_Å": {"O–H": 0.98, "N–H": 1.02, "C–H": 1.08, "C–O": 1.25, "C–N": 1.32, "C–C": 1.39, "H–Cl": 2.18, "Ca–O": 2.26}, "neighbours": {"Ca": "4 O (2 at 2.26 and 2 at 2.36 Å) and 2 Cl at 2.78 Å [CaO₄Cl₂ octahedron, angles 86 to 93°]", "C1 and C4": "1 H at 1.08 to 1.09 Å and 2 C at 1.39 Å (C–C–C 118 to 119°)", "C2 and C5": "1 H at 1.08 to 1.09 Å, 1 N at 1.33 to 1.34 Å and 1 C at 1.39 Å (N–C–C 123 to 124°)", "C3": "1 O at 1.25 Å, 1 N at 1.32 Å (O–C–N 122°) and 1 C at 1.49 Å", "C6": "3 C (2 at 1.39 and 1 at 1.49 Å)", "O1": "2 H at 0.98 Å (105° apart) and 1 Ca at 2.36 Å", "O2": "1 C at 1.25 Å and 1 Ca at 2.26 Å", "N1": "2 H at 1.02 Å (118° apart) and 1 C at 1.32 Å", "N2": "2 C at 1.33 and 1.34 Å (118° apart)", "H1 and H2": "1 O at 0.98 Å, facing 1 Cl at 2.18 to 2.19 Å (O–H···Cl 170 to 175°)", "H3, H4, H6 and H7": "1 C at 1.08 to 1.09 Å", "H5": "1 N at 1.02 Å, facing 1 Cl at 2.32 Å (N–H···Cl 174°)", "H8": "1 N at 1.02 Å, facing 1 N at 1.93 Å (N–H···N 152°)", "Cl": "2 H at 2.18 and 2.19 Å (bonded to other atoms) and 1 Ca at 2.78 Å"}, "lowest_mixture_of_other_formulas": [{"formula": "NH4Cl", "space_group": "P-43m", "share_of_atoms": 0.308, "formation_energy_eV_per_atom": -0.706, "structure_is_from": "the Materials Project"}, {"formula": "C", "share_of_atoms": 0.282}, {"formula": "NH3·H2O", "space_group": "Pbca", "share_of_atoms": 0.179, "formation_energy_eV_per_atom": -0.675}, {"formula": "CaCO3", "space_group": "Pnma", "share_of_atoms": 0.128, "formation_energy_eV_per_atom": -2.484, "structure_is_from": "the Materials Project"}, {"formula": "NH3", "space_group": "P2_13", "share_of_atoms": 0.103, "formation_energy_eV_per_atom": -0.365, "structure_is_from": "the Materials Project"}], "energy_above_that_mixture_meV_per_atom": 157}, "measured": ["Measured at an unlisted temperature: a = 21.740 Å, b = 6.872 Å, c = 12.817 Å and β = 117.78° (Braga et al., Crystal Growth & Design, 2011; COD 4501374). The relaxed volume is 4.9% smaller. In the measured cell, the relaxed fractional coordinates put every atom but H within 0.13 Å of its measured place, and every H within 0.34 Å. A measured place of H is often rough, above all where it was found with X-rays, which hardly see H and put it too near the atom that it is bonded to."], "notes_on_the_results": {"notes": ["DFT reaches this structure both by itself and after a learned potential has taken the relaxation's first steps. No distortion of lower symmetry was looked for, except any that an order of spins or orbitals brings, so the crystal may be unstable against one.", "The strongest bonds, judged by their lengths, form separate CaC₁₂O₄N₄H₁₆Cl₂ groups, and the shortest contact between those is N–H at 1.93 Å. Between atoms other than H it is N–N at 2.87 Å.", "No moments survive from a start with parallel spins.", "The band gap is indirect, from a point near k = (0.75, 0.17, −0.5) to a point near k = (0, 0.26, 0). At their nearest, the two edges' k-points lie 0.29 Å⁻¹ apart. The least direct gap lies at a point near k = (0, 0.26, 0). Here k is in the reciprocal axes of the conventional cell."]}, "run_times": {"relaxation_and_ground_state": ["The learned potential PET-MAD, first guess at the structure, which DFT may not use (78 atoms): 40 s on 4 vCPUs (AMD EPYC).", "r²SCAN+rVV10 single point, 2 runs (78 atoms, 16 k-points, spin-polarised): 23 to 35 s each on 16 vCPUs (Intel Xeon).", "r²SCAN+rVV10 relaxation, 4 runs (78 atoms): from 33 s (54 k-points, 2 steps) to 1.8 min (16 k-points, 14 steps) on 16 vCPUs (Intel Xeon), summing to 3.8 min.", "r²SCAN+rVV10 single point with band energies, 2 runs (78 atoms, 16 k-points): 39 s (bands at 32 k-points) and 53 s (bands at 52 k-points) on 16 vCPUs (Intel Xeon).", "Together these used 1.7 vCPU-hours."]}}